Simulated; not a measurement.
{"formula": "La5Ru2Au2", "space_group": "Cmce", "property": "relaxed structure and formation energy", "method": {"name": "r²SCAN", "program": "dft", "known_error": "On alloys and other crystals with few anions or none in our tests, it missed measured formation enthalpies by 0.05 eV per atom and volumes by 1.5% on average. Its competing phases and elements may have used any of our builds. Put on one zero, their energies agreed within 0.13 meV per atom in nine of ten, but about one magnetic run in fifty ended in another state."}, "notes": ["The values with spin–orbit coupling rest on a further run, with no atom moved. All the others leave it out.", "The hull is built from a list of measured and predicted phases of these elements, in the same method. Most of those were relaxed by a learned potential and then loosely by DFT, which in a few left the potential's cell as it was.", "In our tests the cohesive energies of 22 transition metals missed by 0.4 eV per atom on average, and a compound carries its elements' errors in proportion.", "The states at the Fermi level are averaged over about 0.1 eV.", "A label such as La1 counts that element's sites, in the structure's order.", "The formation energy is relative to double hcp La, hcp Ru and fcc Au.", "Our list of phases has no other structure of this formula, so none was compared."], "structure": {"cell": {"a": 15.43, "b": 7.943, "c": 7.866}, "sites": [["La", "4a", 0, 0, 0], ["La", "16g", 0.1251, 0.1727, 0.3304], ["Ru", "8f", 0, 0.1422, 0.6409], ["Au", "8d", 0.2111, 0, 0]], "relaxed_in": "r²SCAN", "before_relaxation": {"source": "a calculated one from the Alexandria database", "space_group": "Cmce", "cell": {"a": 15.54, "b": 7.962, "c": 7.885}, "sites": [["La", "4a", 0, 0, 0], ["La", "16g", 0.125, 0.1709, 0.3329], ["Ru", "8f", 0, 0.1399, 0.639], ["Au", "8d", 0.2099, 0, 0]]}}, "values": {"formation_energy_eV_per_atom": -0.539, "energy_above_hull_meV_per_atom": 30, "cohesive_energy_eV_per_atom": 4.88, "band_gap_eV": 0.0, "states_at_fermi_level_per_eV_per_atom": 0.52, "unenhanced_sommerfeld_coefficient_mJ_per_K2_per_mol_of_atoms": 1.22, "density_g_per_cm3": 8.89, "volume_Å3_per_atom": 26.78, "magnetic_order": "none", "formation_energy_with_spin_orbit_eV_per_atom": -0.544, "band_gap_with_spin_orbit_eV": 0.0, "states_at_fermi_level_with_spin_orbit_per_eV_per_atom": 0.5, "dimensions_of_bonding": 3, "is_polar": false, "nearest_neighbours_Å": {"La–Ru": 2.85, "La–Au": 3.17}, "neighbours": {"La1": "4 Ru (2 at 3.04 and 2 at 3.05 Å), 2 Au at 3.26 Å and 8 La (4 at 3.50 and 4 at 3.52 Å)", "La2": "3 Ru (1 at 2.85, 1 at 3.12 and 1 at 3.17 Å), 3 Au (1 at 3.17, 1 at 3.21 and 1 at 3.23 Å) and 4 La at 3.50 to 3.86 Å", "Ru": "8 La at 2.85 to 3.17 Å and 1 Ru at 3.17 Å", "Au": "7 La at 3.17 to 3.26 Å"}, "lowest_mixture_of_other_formulas": [{"formula": "La3RuAu", "space_group": "Pnma", "share_of_atoms": 0.556, "formation_energy_eV_per_atom": -0.56, "structure_is_by_analogy": true}, {"formula": "La4RuAu3", "space_group": "Pm", "share_of_atoms": 0.296, "formation_energy_eV_per_atom": -0.747, "structure_is_by_analogy": true}, {"formula": "LaRu", "space_group": "P6_3/mmc", "share_of_atoms": 0.148, "formation_energy_eV_per_atom": -0.244, "structure_is_from": "OQMD"}], "energy_above_that_mixture_meV_per_atom": 30}, "notes_on_the_results": {"notes": ["DFT reaches this structure both by itself and after a learned potential has taken the relaxation's first steps. No distortion of lower symmetry was looked for, except any that an order of spins or orbitals brings, so the crystal may be unstable against one.", "No lower state came from starting with parallel spins."]}, "run_times": {"relaxation_and_ground_state": ["The learned potential PET-MAD, first guess at the structure, which DFT may not use (18 atoms): 16 s on 4 vCPUs (AMD EPYC).", "r²SCAN single point, 3 runs (18 atoms): from 39 s (16 k-points, spin-polarised) to 49 s (90 k-points, light settings) on 4 vCPUs (Intel Xeon), summing to 2.2 min.", "r²SCAN single point, 3 runs (18 atoms): from 13 s (200 k-points) to 58 s (90 k-points, spin-polarised, light settings) on 16 vCPUs, summing to 94 s.", "r²SCAN relaxation, 2 runs (18 atoms): 9 s (36 k-points, 4 steps) and 36 s (90 k-points, 8 steps) on 16 vCPUs (AMD EPYC).", "r²SCAN single point with band energies (18 atoms, 90 k-points, bands at 95 k-points): 22 s on 16 vCPUs (AMD EPYC).", "r²SCAN single point with density of states (18 atoms, 36 k-points, 288-point k-mesh for the density of states): 14 s on 16 vCPUs (AMD EPYC).", "r²SCAN+SOC single point with density of states (18 atoms, 36 k-points, 288-point k-mesh for the density of states): 82 s on 16 vCPUs (Intel Xeon).", "Together these used 79 vCPU-minutes."]}}